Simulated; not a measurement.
{"formula": "Sr2Rh3Ir2B4", "space_group": "Fmmm", "property": "Mössbauer parameters", "of": {"nucleus": "193Ir"}, "method": {"name": "r²SCAN", "program": "dft", "known_error": "These runs use's own PAW data, which differ from the ground state's."}, "notes": ["Spin–orbit coupling is left out, which can move the gradients at and beside Ir. In our tests it moved some heavy elements' by next to nothing, and Bi's in Bi₂Se₃ by over half."], "structure": {"cell": {"a": 5.532, "b": 10.112, "c": 11.29}, "sites": [["Sr", "8i", 0, 0, 0.3579], ["Rh", "4a", 0, 0, 0], ["Rh", "8e", 0.25, 0.25, 0], ["Ir", "8f", 0.25, 0.25, 0.25], ["B", "16m", 0, 0.1629, 0.1304]], "relaxed_in": "r²SCAN", "starting_structure": "a calculated one, made by putting other elements into a structure from the Materials Project or the Crystallography Open Database and relaxing it with the learned potential PET-OMat"}, "values": {"sites": {"Ir": {"isomer_shift_mm_per_s": 0.95, "quadrupole_splitting_mm_per_s": 4.96, "Vzz_1e21_V_per_m2": 32.0, "asymmetry": 0.18, "Vzz_axis": "along b"}}}, "ground_state": {"method": "r²SCAN", "program": "dft", "energy_above_hull_meV_per_atom": 0, "magnetic_order": "none"}, "notes_on_the_results": {"notes": ["The parameters are for atoms at rest. Velocities are for the γ ray of 73 keV. The splitting has the sign of eQVzz, for the ground level's tabulated quadrupole moment Q of +751 mb (Stone, IAEA, INDC(NDS)-0833, 2021).", "By Löwdin's projections in the DFT code, Ir's d orbitals hold 7.83 electrons, and dxy + dx²−y² − (dxz + dyz)/2 − dz² is −0.36, with z along the axis of Vzz. These counts move charge from anions to cations, so they compare only between sites with like neighbours, and to about 0.03 electron. A positive imbalance makes Vzz more positive, but uneven p orbitals, which aren't counted, often outweigh it.", "The isomer shift is against Ir metal, from the density at the nucleus by a straight line that is fitted to the measured shifts of 7 sites. So few sites make the known error itself unsure, and five of them are complex ions, which we calculated in salts of our own choice."]}, "run_times": {"this_property": ["r²SCAN single point with electric field gradients (11 atoms, 1,372 k-points): 65 s on 4 vCPUs (Intel Xeon).", "r²SCAN single point with electric field gradients on a coarser k-mesh as a check (11 atoms, 640 k-points): 46 s on 4 vCPUs (Intel Xeon).", "r²SCAN single point (11 atoms, 640 k-points): 12 s on 16 vCPUs (AMD EPYC).", "Together these used 11 vCPU-minutes."]}}